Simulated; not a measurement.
{"formula": "EuVO2(SeO3)2", "space_group": "P-1", "property": "electric field gradients and quadrupole couplings", "method": {"name": "r²SCAN", "program": "dft", "known_error": "In our tests on 74 crystals, none a known magnet or with a U, 83 quadrupole couplings lay typically 10% from the measured ones, but small ones can be far off, and in four salts with nearly degenerate d orbitals Fe's Mössbauer splittings were mostly 1.6 to 3 times too large."}, "notes": ["The gradients are for atoms at rest. Vzz is the tensor's principal value of largest size. A coupling is the size of eQVzz/h, for the isotope's tabulated quadrupole moment Q (Stone, IAEA, INDC(NDS)-0833, 2021). A site's number counts its element's sites in the structure's order.", "Spin–orbit coupling is left out, which can move the gradients at and beside Eu. In our tests it moved some heavy elements' by next to nothing, and Bi's in Bi₂Se₃ by over half.", "The gradients are those of the magnetic state, whose order, uneven filling of the orbitals or slight distortion can give a site a gradient or an asymmetry that the structure's symmetry forbids. Where it makes a site's atoms differ, the largest is given. An NQR line leaves out the hyperfine field of that order, which would split it.", "The remaining notes are on the crystal's structure and ground state.", "r²SCAN puts Eu's filled 4f levels too high, which narrows the gap of a compound of divalent Eu or closes it, and its volume can be 5% too small. It also binds trivalent Eu too weakly, by about 0.6 eV for each Eu atom beyond its usual error, in our test against measurement.", "Beside the open 4f shell of trivalent Ce, Eu or Yb, the gap in r²SCAN usually opens at the 4f levels, and was 4 to 8 times too narrow in our tests on five oxides.", "r²SCAN can choose the wrong magnetic order, or give one to a crystal that really has none."], "caution": "Some of these results are doubtful; see the notes after them.", "values": {"sites": {"Eu1": {"Vzz_1e21_V_per_m2": null}, "Eu2": {"Vzz_1e21_V_per_m2": null}, "V1": {"Vzz_1e21_V_per_m2": -5.82, "asymmetry": 0.3, "Vzz_axis": "towards a neighbouring O", "isotope": "51V", "quadrupole_coupling_size_MHz": 7.32, "highest_NQR_line_MHz": 1.55}, "V2": {"Vzz_1e21_V_per_m2": -6.74, "asymmetry": 0.2, "Vzz_axis": "at 60° to its shortest bond (to O)", "isotope": "51V", "quadrupole_coupling_size_MHz": 8.47, "highest_NQR_line_MHz": 1.81}, "Se1": {"Vzz_1e21_V_per_m2": -36.6, "asymmetry": 0.23}, "Se2": {"Vzz_1e21_V_per_m2": -35.8, "asymmetry": 0.05}, "Se3": {"Vzz_1e21_V_per_m2": -37.8, "asymmetry": 0.19}, "Se4": {"Vzz_1e21_V_per_m2": -35.6, "asymmetry": 0.08}, "O1": {"Vzz_1e21_V_per_m2": 13.8, "asymmetry": 0.1, "isotope": "17O", "quadrupole_coupling_size_MHz": 8.54, "highest_NQR_line_MHz": 2.56}, "O2": {"Vzz_1e21_V_per_m2": 13.7, "asymmetry": 0.03, "isotope": "17O", "quadrupole_coupling_size_MHz": 8.46, "highest_NQR_line_MHz": 2.54}, "O3": {"Vzz_1e21_V_per_m2": 13.5, "asymmetry": 0.06, "isotope": "17O", "quadrupole_coupling_size_MHz": 8.33, "highest_NQR_line_MHz": 2.5}, "O4": {"Vzz_1e21_V_per_m2": 13.4, "asymmetry": 0.22, "isotope": "17O", "quadrupole_coupling_size_MHz": 8.31, "highest_NQR_line_MHz": 2.47}, "O5": {"Vzz_1e21_V_per_m2": 13.7, "asymmetry": 0.26, "isotope": "17O", "quadrupole_coupling_size_MHz": 8.46, "highest_NQR_line_MHz": 2.5}, "O6": {"Vzz_1e21_V_per_m2": 13.9, "asymmetry": 0.07, "isotope": "17O", "quadrupole_coupling_size_MHz": 8.62, "highest_NQR_line_MHz": 2.58}, "O7": {"Vzz_1e21_V_per_m2": 12.9, "asymmetry": 0.06, "isotope": "17O", "quadrupole_coupling_size_MHz": 7.96, "highest_NQR_line_MHz": 2.39}, "O8": {"Vzz_1e21_V_per_m2": 12.3, "asymmetry": 0.17, "isotope": "17O", "quadrupole_coupling_size_MHz": 7.6, "highest_NQR_line_MHz": 2.27}, "O9": {"Vzz_1e21_V_per_m2": -4.25, "asymmetry": 0.49, "isotope": "17O", "quadrupole_coupling_size_MHz": 2.63, "highest_NQR_line_MHz": 0.756}, "O10": {"Vzz_1e21_V_per_m2": 13.2, "asymmetry": 0.32, "isotope": "17O", "quadrupole_coupling_size_MHz": 8.16, "highest_NQR_line_MHz": 2.4}, "O11": {"Vzz_1e21_V_per_m2": 13.5, "asymmetry": 0.35, "isotope": "17O", "quadrupole_coupling_size_MHz": 8.38, "highest_NQR_line_MHz": 2.46}, "O12": {"Vzz_1e21_V_per_m2": 13.0, "asymmetry": 0.22, "isotope": "17O", "quadrupole_coupling_size_MHz": 8.03, "highest_NQR_line_MHz": 2.39}, "O13": {"Vzz_1e21_V_per_m2": 13.2, "asymmetry": 0.14, "isotope": "17O", "quadrupole_coupling_size_MHz": 8.19, "highest_NQR_line_MHz": 2.45}, "O14": {"Vzz_1e21_V_per_m2": -3.28, "asymmetry": 0.74, "isotope": "17O", "quadrupole_coupling_size_MHz": 2.03, "highest_NQR_line_MHz": 0.561}, "O15": {"Vzz_1e21_V_per_m2": -3.59, "asymmetry": 0.86, "isotope": "17O", "quadrupole_coupling_size_MHz": 2.22, "highest_NQR_line_MHz": 0.602}, "O16": {"Vzz_1e21_V_per_m2": -4.39, "asymmetry": 0.37, "isotope": "17O", "quadrupole_coupling_size_MHz": 2.72, "highest_NQR_line_MHz": 0.795}}}, "structure": {"cell": {"a": 6.766, "b": 7.085, "c": 13.534, "alpha": 89.16, "beta": 89.13, "gamma": 89.83}, "sites": [["Eu", "2i", 0.0765, 0.2493, 0.4315], ["Eu", "2i", 0.3765, 0.7536, 0.3631], ["V", "2i", 0.3665, 0.4658, 0.8844], ["V", "2i", 0.3892, 0.9827, 0.8833], ["Se", "2i", 0.0282, 0.2432, 0.1494], ["Se", "2i", 0.1057, 0.2419, 0.6607], ["Se", "2i", 0.2093, 0.7473, 0.0915], ["Se", "2i", 0.4518, 0.7449, 0.638], ["O", "2i", 0.0247, 0.5798, 0.396], ["O", "2i", 0.0251, 0.7545, 0.7302], ["O", "2i", 0.0339, 0.9224, 0.4008], ["O", "2i", 0.1021, 0.564, 0.8944], ["O", "2i", 0.1069, 0.9466, 0.8913], ["O", "2i", 0.2086, 0.7552, 0.2143], ["O", "2i", 0.2918, 0.746, 0.5419], ["O", "2i", 0.3011, 0.2405, 0.5804], ["O", "2i", 0.3038, 0.2507, 0.9259], ["O", "2i", 0.3613, 0.9384, 0.0594], ["O", "2i", 0.3631, 0.5554, 0.068], ["O", "2i", 0.3821, 0.0811, 0.3941], ["O", "2i", 0.3823, 0.4288, 0.3936], ["O", "2i", 0.406, 0.4316, 0.7672], ["O", "2i", 0.4254, 0.0516, 0.7694], ["O", "2i", 0.4338, 0.7499, 0.8818]], "relaxed_in": "r²SCAN", "starting_structure": "a measured one from the Crystallography Open Database"}, "ground_state": {"method": "r²SCAN", "program": "dft", "energy_above_hull_meV_per_atom": 0, "magnetic_order": "ferromagnetic", "kind_of_order_is_decided_in_this_method": false}, "notes_on_the_results": {"notes": ["In 10²¹ V/m², Vzz comes out as +4.81 (asymmetry 0.12) at Eu1 and −8.85 (asymmetry 0.87) at Eu2. That isn't given as a value, since the f shell isn't half full, and this calculation can't be relied on for which of its orbitals are filled.", "By Löwdin's projections, V1's d orbitals hold 3.22 electrons, and dxy + dx²−y² − (dxz + dyz)/2 − dz² is −0.09, with z along the axis of Vzz; V2's d orbitals hold 3.22 electrons, and dxy + dx²−y² − (dxz + dyz)/2 − dz² is −0.13, with z along the axis of Vzz. These counts move charge from anions to cations, so they compare only between sites with like neighbours, and to about 0.03 electron. A positive imbalance makes Vzz more positive, but uneven p orbitals, which aren't counted, often outweigh it.", "Where the asymmetry is near 1, Vzz's sign and axis say little.", "The remaining notes are on the crystal's structure and ground state.", "The crystal's relaxation began in space group P2_1/m with 48 atoms in the primitive cell, and didn't keep that symmetry.", "Its Eu has a moment of about 6 μB, which marks it as trivalent, or nearly so. The real trivalent ion has no moment in its ground state, since its orbital moment, which is left out here, cancels its spin. r²SCAN also puts its one empty majority-spin 4f level at or just above the Fermi level, which closes any real gap or makes it far too narrow.", "The magnetic order is undecided, since an order that lay near or below parallel spins in rougher runs has no final run on this structure."]}, "run_times": {"this_property": ["r²SCAN single point with electric field gradients (96 atoms, 32 k-points, spin-polarised): 42 min on 16 vCPUs (AMD EPYC).", "r²SCAN single point (96 atoms, 32 k-points, spin-polarised): 45 min on 16 vCPUs (AMD EPYC).", "Together these used 23 vCPU-hours."]}}